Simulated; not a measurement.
{"formula": "C8H12NO5PS2", "space_group": "P2_1/m", "property": "electric field gradients and quadrupole couplings", "method": {"name": "r²SCAN+rVV10", "program": "dft", "known_error": "In our tests on 74 crystals, 83 quadrupole couplings of various elements lay typically 10% from the measured ones, and within 25% four times in five, though small ones can be far off."}, "notes": ["The gradients are for atoms at rest. Vzz is the tensor's principal value of largest size. A coupling is the size of eQVzz/h, for the isotope's tabulated quadrupole moment Q (Stone, IAEA, INDC(NDS)-0833, 2021). A site's number counts its element's sites in the structure's order.", "Our tests had no ²H, and no ¹⁴N in a molecule. Where water or a CH₃, NH₃ or NH₄ group turns, a measured coupling is an average, and can be far smaller.", "The remaining notes are on the crystal's structure and ground state.", "In a crystal of molecules, the gap in r²SCAN+rVV10 was typically 35 to 45% narrower than by G₀W₀ in our tests."], "caution": "Some of these results are doubtful; see the notes after them.", "structure": {"cell": {"a": 6.434, "b": 8.425, "c": 11.624, "beta": 107.83}, "sites": [["C", "2e", 0.0933, 0.25, 0.2908], ["C", "2e", 0.2329, 0.25, 0.0905], ["C", "4f", 0.1241, 0.1059, 0.2405], ["C", "4f", 0.195, 0.106, 0.1392], ["C", "4f", 0.3321, 0.0494, 0.6517], ["H", "4f", 0.0941, -0.0041, 0.2808], ["H", "4f", 0.1718, 0.1047, 0.6323], ["H", "4f", 0.2221, -0.0049, 0.0987], ["H", "4f", 0.3297, 0.6487, 0.9235], ["H", "4f", 0.4501, 0.1128, 0.7241], ["H", "4f", 0.384, 0.0464, 0.571], ["P", "2e", 0.7807, 0.25, 0.39], ["O", "2e", 0.0343, 0.25, 0.3968], ["O", "4f", 0.2919, 0.102, 0.9071], ["O", "4f", 0.3259, 0.6095, 0.697], ["N", "2e", 0.6139, 0.25, 0.0292], ["S", "2e", 0.3489, 0.25, 0.9713], ["S", "2e", 0.7529, 0.25, 0.5496]], "relaxed_in": "r²SCAN+rVV10", "starting_structure": "a measured one from the Crystallography Open Database"}, "values": {"sites": {"C1": {"Vzz_1e21_V_per_m2": -3.96, "asymmetry": 0.55}, "C2": {"Vzz_1e21_V_per_m2": -2.04, "asymmetry": 0.27}, "C3": {"Vzz_1e21_V_per_m2": 2.62, "asymmetry": 0.16}, "C4": {"Vzz_1e21_V_per_m2": 3.04, "asymmetry": 0.16}, "C5": {"Vzz_1e21_V_per_m2": 5.62, "asymmetry": 0.04}, "H1": {"Vzz_1e21_V_per_m2": 2.85, "asymmetry": 0.08, "isotope": "2H", "quadrupole_coupling_size_MHz": 0.197, "highest_NQR_line_MHz": 0.152}, "H2": {"Vzz_1e21_V_per_m2": 2.67, "asymmetry": 0.11, "isotope": "2H", "quadrupole_coupling_size_MHz": 0.185, "highest_NQR_line_MHz": 0.144}, "H3": {"Vzz_1e21_V_per_m2": 2.83, "asymmetry": 0.06, "isotope": "2H", "quadrupole_coupling_size_MHz": 0.196, "highest_NQR_line_MHz": 0.15}, "H4": {"Vzz_1e21_V_per_m2": 3.33, "asymmetry": 0.16, "isotope": "2H", "quadrupole_coupling_size_MHz": 0.23, "highest_NQR_line_MHz": 0.182}, "H5": {"Vzz_1e21_V_per_m2": 2.83, "asymmetry": 0.11, "isotope": "2H", "quadrupole_coupling_size_MHz": 0.195, "highest_NQR_line_MHz": 0.152}, "H6": {"Vzz_1e21_V_per_m2": 2.7, "asymmetry": 0.1, "isotope": "2H", "quadrupole_coupling_size_MHz": 0.187, "highest_NQR_line_MHz": 0.145}, "P": {"Vzz_1e21_V_per_m2": -4.5, "asymmetry": 0.85}, "O1": {"Vzz_1e21_V_per_m2": 15.9, "asymmetry": 0.74, "isotope": "17O", "quadrupole_coupling_size_MHz": 9.85, "highest_NQR_line_MHz": 2.72}, "O2": {"Vzz_1e21_V_per_m2": 11.9, "asymmetry": 0.2, "isotope": "17O", "quadrupole_coupling_size_MHz": 7.39, "highest_NQR_line_MHz": 2.2}, "O3": {"Vzz_1e21_V_per_m2": 15.6, "asymmetry": 0.7, "isotope": "17O", "quadrupole_coupling_size_MHz": 9.64, "highest_NQR_line_MHz": 2.68}, "N": {"Vzz_1e21_V_per_m2": -8.59, "asymmetry": 0.41, "Vzz_axis": "at 70° to the line to its nearest atom, an H", "isotope": "14N", "quadrupole_coupling_size_MHz": 4.25, "highest_NQR_line_MHz": 3.62}, "S1": {"Vzz_1e21_V_per_m2": 3.2, "asymmetry": 0.01, "isotope": "33S", "quadrupole_coupling_size_MHz": 5.38, "highest_NQR_line_MHz": 2.69}, "S2": {"Vzz_1e21_V_per_m2": 17.7, "asymmetry": 0.03, "isotope": "33S", "quadrupole_coupling_size_MHz": 29.6, "highest_NQR_line_MHz": 14.8}}}, "ground_state": {"method": "r²SCAN+rVV10", "program": "dft", "energy_above_hull_meV_per_atom": 250, "magnetic_order": "none"}, "notes_on_the_results": {"notes": ["By Löwdin's projections, N's p orbital along the axis of Vzz holds 1.77 electrons, and the two across it 1.29 each on average. These counts move charge from anions to cations, so they compare only between sites with like neighbours, and to about 0.03 electron. In our tests such counts followed large changes of a gradient, but not always those of about 10%.", "Where the asymmetry is near 1, Vzz's sign and axis say little.", "The remaining notes are on the crystal's structure and ground state.", "Its volume ends 8% smaller than in the measured structure from which it began. The calculation leaves out thermal and zero-point expansion."]}, "run_times": {"this_property": ["r²SCAN+rVV10 single point with electric field gradients (58 atoms, 72 k-points): 30 s on 16 vCPUs (Intel Xeon).", "r²SCAN+rVV10 single point (58 atoms, 72 k-points): 26 s on 16 vCPUs (AMD EPYC).", "Together these used 15 vCPU-minutes."]}}